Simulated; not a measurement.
{"formula": "Na2Ga2GeO6", "space_group": "C2/m", "property": "point defect", "of": {"defect": "N on O's site", "site": ["O", "4i", 0.254, 0, 0.3145]}, "method": {"name": "DD-RSH-CAM supercell at one k-point, with the atoms held where r²SCAN left them after a search in PBEsol, and corrected for its size", "program": "VASP 6.6.1, with our DFT code for the band gap and the permittivities, and pydefect 0.10.1 for the correction", "known_error": "Four deep acceptors' levels were 0.4 to 1.2 eV deeper than measured."}, "notes": ["Each charge's spin was chosen at a k-point that splits degenerate levels, and in PBEsol unless another came close there, so a higher one may be the true one. Only the nearest neighbours are listed, so longer bonds may be left out.", "In our tests on nine oxides of Zn, Cd or main-group metals, DD-RSH-CAM's gap was always wider than the measured one, by 0.7 eV on average. So this gap may be too wide, and levels may lie nearer one edge or both than is given.", "The remaining notes are on the crystal's structure and ground state.", "The gap in r²SCAN is typically 20 to 30% too narrow, by our tests."], "caution": "Some of these results are doubtful; see the notes after them.", "values": {"host_band_gap_eV": 7.18, "stable_charges": [1, 0, -1], "transition_levels": [{"charges": "+1/0", "above_valence_band_eV": 2.33, "below_conduction_band_eV": 4.85}, {"charges": "0/-1", "above_valence_band_eV": 3.78, "below_conduction_band_eV": 3.39}]}, "structure": {"cell": {"a": 5.074, "b": 8.725, "c": 5.719, "beta": 107.57}, "sites": [["Na", "4g", 0, 0.1696, 0], ["Ga", "4h", 0, 0.3344, 0.5], ["Ge", "2c", 0, 0, 0.5], ["O", "4i", 0.254, 0, 0.3145], ["O", "8j", 0.222, 0.1626, 0.6887]], "relaxed_in": "r²SCAN", "starting_structure": "a calculated one from the Alexandria database"}, "ground_state": {"method": "r²SCAN", "program": "our DFT code", "energy_above_hull_meV_per_atom": 12, "magnetic_order": "none"}, "notes_on_the_results": {"notes": ["Charges from +1 to −1 were calculated, in a supercell of 88 atoms whose images lie 10.1 Å apart. There, at one mean-value k-point, away from Γ, VASP relaxed ten defect structures with PBEsol, and then, with r²SCAN, the best at each charge that the defect held. A relaxation stops, often at its first step in the second functional, once it is predicted to gain under 4 meV more in the first or 8 meV in the second, and that gain is counted. One that runs out of steps may have up to 50 meV left. The size correction (after Kumagai and Oba) uses a static permittivity of 5.2 to 11.1 by axis. Of two sites it is on the one that is lowest at a charge of −1, by 0.12 eV in PBEsol. Its other charges were started only there, and on another site its levels may differ.", "VASP then ran DD-RSH-CAM on three of the defect's structures and on the perfect cell, with the atoms held. Those are the states that were stable in r²SCAN or might become so, and the hybrid hasn't tested any other charge. The valence-band top is the perfect cell's highest level, moved by r²SCAN's step from its k-point to the true top, and the gap of 7.2 eV is DD-RSH-CAM's by our DFT code. DD-RSH-CAM's share of exact exchange falls from 100% at short range to 32% at long range, which is the inverse of the crystal's electronic permittivity, and is half way between at 0.3 Å.", "As the Fermi level rises through the gap, the defect's charge goes from +1 to 0, then −1. (+1/0) lies 2.33 eV above the valence-band top and 4.85 eV below the conduction-band bottom. (0/−1) lies 3.78 eV above the valence-band top and 3.39 eV below the conduction-band bottom.", "Counting from the valence-band top, the study from r²SCAN's energies, in HSE06's gap of 5.2 eV, has (+1/0) at 1.05 eV; (0/−1) at 2.29 eV. That puts (+1/0) 4.10 eV and (0/−1) 2.86 eV below HSE06's conduction-band bottom.", "At a charge of −1, it has 1 Ge at 1.87 Å, 2 Ga at 1.94 Å and 2 Na at 2.36 Å, where O had 1 Ge at 1.90 Å, 2 Ga at 1.99 Å and 2 Na at 2.38 Å. At a charge of 0, with one unpaired electron and 73% of the atoms' spin on one N, it has 1 Ge at 1.91 Å, 2 Ga at 1.97 Å and 2 Na at 2.49 Å, where O had 1 Ge at 1.90 Å, 2 Ga at 1.99 Å and 2 Na at 2.38 Å. At a charge of +1, with two unpaired electrons and 66% of the atoms' spin on one N, it has 1 Ge at 1.95 Å, 2 Ga at 2.06 Å and 2 Na at 2.53 Å, where O had 1 Ge at 1.90 Å, 2 Ga at 1.99 Å and 2 Na at 2.38 Å.", "At a charge of +1, DD-RSH-CAM leaves a force of 1.1 eV/Å, net of any in the perfect cell, on an atom, so that state might gain up to some tenths of an eV by relaxing."]}, "run_times": {"this_property": ["Our DFT code, r²SCAN DFPT permittivity and Born charges with their ground state (11 atoms, 84 k-points, further k-points of its own for the field's response): 13 s on 16 vCPUs (AMD EPYC).", "Our DFT code, RPA@r²SCAN dielectric matrix at one q-point with its ground state (11 atoms, 5 k-points, 1,083 empty bands, 150 eV screening cutoff): 15 s on 16 vCPUs (AMD EPYC).", "Our DFT code, DD-RSH-CAM single point (11 atoms, 45 k-points): 24 s on 16 vCPUs (AMD EPYC).", "Our DFT code, DD-RSH-CAM's screened stand-in single point with band energies (11 atoms, 45 k-points, bands at 3 k-points): 40 s on 16 vCPUs (AMD EPYC).", "Our DFT code, r²SCAN single point (11 atoms, 84 k-points): 10 s on 4 vCPUs (Intel Xeon).", "Our DFT code, HSE06 single point with band energies (11 atoms, 45 k-points, bands at 3 k-points): 18 s on 16 vCPUs (AMD EPYC).", "Our DFT code, r²SCAN single point with band energies (11 atoms, 180 k-points, bands at 4 k-points): 20 s on 4 vCPUs (Intel Xeon).", "Our DFT code, r²SCAN DFPT Γ-point phonons, permittivity and Born charges with their ground state (11 atoms, 84 k-points, further k-points of its own for the field's response): 32 s on 16 vCPUs (Intel Xeon).", "pydefect, finite-size charge corrections, 12 runs: 2 to 4 s each on 4 vCPUs, summing to 32 s.", "Its runs, timed or not, include those on the perfect crystal, and the semilocal search for the defect's structures."]}}